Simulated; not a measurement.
{"material": "amorphous Ni₆₉Nb₂₄W₇", "family": "amorphous metals", "design": {"base": "Ni", "second": "W", "second_percent": 7, "third": "Nb", "third_percent": 24, "fourth": null, "fourth_percent": 0}, "nominal_atomic_percent": {"Nb": 24.0, "Ni": 69.0, "W": 7.0}, "method": "One cell of this glass, which learned potentials quenched from the melt and DFT then relaxed. One cell's values scatter about the glass's. So fast a quench leaves more disorder than a real glass has, and the composition may really crystallise or unmix. VASP then calculated the cells in r²SCAN at one k-point, without spin. A cell counts as relaxed if no force is over 0.15 eV/Å. For the moduli, our DFT code relaxed the atoms of this cell further, to a tolerance of 0.01 eV/Å, in r²SCAN at one k-point, at VASP's volume and with spin treated as in VASP. Atoms moved by up to 0.36 Å, so the moduli are of a slightly different structure from the other values'. Our DFT code then relaxed the atoms again under each of six strains, at ±1%. A cell gives no moduli if an atom then moves by over 0.15 Å. One k-point is coarse for a metal, so a finer mesh could move the moduli either way. The moduli are Voigt's averages, an upper bound. Neighbours are counted within the mean of their solid-angle shells, and their means are over the atoms. The mean bond length averages each kind of bond's median. The formation energy is from the elements' crystals and molecules, whose runs had their own cutoff and k-meshes, with no correction.", "check_against_measurements": {"summary": "Against measurements on amorphous metals, this method's mean error, and its root-mean-square error in a change, were: density 3% high and 9% (31 cases); Young's modulus 9% low and 17% (58 cases, and 2 with no value). Over amorphous materials of all sorts, they were 1% high and 2% for 50 bond lengths, and 1% high and 13% for 53 coordination numbers. No formation energy or thermal conductivity was compared. Magnetisations were compared almost only for alloys rich in Fe, Co and Ni. The spins start parallel, so a dilute alloy can keep a moment here and really be no ferromagnet, as Co₄₅Y₅₅ did, with 0.12 T. Moduli for which DFT relaxed the atoms under strain, as here, weren't compared with measurements. In those that were, a learned potential proposed how the atoms shift, which relaxes them less fully, and so gives stiffer values. So this record's method is probably further below measured moduli, on average, than that comparison shows.", "properties": {"density": {"bar": "missed, with an error in a change of 9%, against a bar of 5.5% and 80% for predicting no change", "least_change_taken_as_resolved": "10%"}, "Young's modulus": {"bar": "unchecked", "least_change_taken_as_resolved": "22%"}}}, "atoms_in_the_cell": {"Nb": 24, "Ni": 69, "W": 7}, "density_g_per_cm3": 9.92, "youngs_modulus_gpa": 122.986, "mean_coordination": 12.24, "mean_bond_length_angstrom": 2.614, "formation_energy_ev_per_atom": -0.059, "bulk_modulus_gpa": 220.673, "shear_modulus_gpa": 43.701, "failures": [], "structure_from_the_learned_potential": {"cubic_cell_side_angstrom": 10.818, "positions_angstrom": {"Nb": [[7.236, 9.374, 9.809], [0.882, 6.274, 6.862], [8.366, 8.903, 2.381], [4.302, 9.824, 2.253], [0.013, 0.601, 10.478], [5.311, 2.404, 3.712], [0.083, 10.536, 7.841], [8.878, 4.716, 9.388], [2.79, 1.803, 0.275], [4.013, 4.216, 1.654], [10.549, 6.552, 2.542], [5.187, 6.23, 4.011], [9.318, 3.315, 1.927], [2.2, 8.947, 6.132], [7.37, 4.257, 5.988], [4.495, 9.798, 8.069], [4.614, 5.878, 9.922], [1.608, 10.334, 3.472], [6.365, 1.552, 10.221], [2.899, 8.408, 10.44], [2.829, 3.694, 4.334], [8.578, 1.132, 6.37], [10.781, 2.506, 4.29], [7.383, 7.481, 6.188]], "Ni": [[3.407, 7.302, 7.804], [5.933, 5.62, 1.474], [2.274, 10.694, 9.348], [6.111, 8.64, 4.099], [10.435, 8.823, 3.817], [7.708, 6.746, 3.679], [0.272, 2.985, 10.692], [5.806, 7.684, 8.387], [0.367, 1.734, 6.592], [10.245, 8.366, 6.664], [9.777, 9.187, 9.619], [9.173, 5.905, 7.053], [7.555, 1.39, 1.934], [8.622, 2.448, 10.546], [6.391, 7.817, 1.841], [8.705, 10.715, 0.58], [2.957, 1.606, 2.791], [4.419, 10.616, 10.556], [1.316, 8.497, 8.455], [1.884, 8.211, 2.156], [6.937, 5.479, 8.168], [7.72, 2.742, 8.145], [5.013, 1.498, 1.458], [4.458, 3.321, 10.047], [2.62, 5.958, 3.209], [10.406, 6.872, 8.954], [6.482, 0.505, 8.038], [8.656, 0.557, 9.044], [8.378, 9.618, 7.489], [9.085, 7.495, 0.374], [8.022, 2.435, 4.182], [9.152, 4.663, 4.112], [3.729, 2.336, 6.474], [6.852, 4.487, 3.454], [4.749, 8.207, 6.063], [2.25, 6.143, 0.902], [6.623, 4.204, 10.147], [0.652, 5.054, 4.477], [8.511, 9.493, 5.018], [1.925, 6.307, 9.33], [5.474, 3.498, 7.861], [4.916, 4.122, 5.544], [10.697, 9.623, 1.524], [3.52, 8.19, 4.015], [6.41, 9.97, 6.142], [10.735, 10.571, 5.374], [4.101, 7.194, 1.787], [5.213, 6.008, 6.75], [5.228, 8.324, 10.727], [0.602, 1.4, 1.901], [2.099, 1.353, 5.058], [9.761, 6.829, 4.921], [0.468, 4.487, 8.561], [0.617, 7.876, 0.083], [8.243, 7.465, 8.611], [3.085, 6.061, 5.618], [8.306, 5.498, 1.442], [10.088, 2.366, 8.553], [6.65, 3.375, 1.415], [4.198, 1.402, 8.647], [2.294, 4.211, 10.327], [6.395, 10.258, 1.218], [1.512, 3.759, 6.388], [6.182, 1.864, 6.033], [1.297, 7.405, 4.538], [2.127, 10.377, 0.978], [2.589, 0.35, 7.07], [9.8, 3.707, 6.451], [6.986, 6.652, 10.421]], "W": [[1.258, 3.918, 2.06], [3.282, 4.577, 7.858], [6.763, 0.196, 3.904], [9.477, 0.411, 3.224], [0.061, 5.451, 0.145], [4.255, 10.651, 4.967], [1.818, 2.351, 8.546]]}}, "structure_relaxed_by_dft": {"cubic_cell_side_angstrom": 10.819, "positions_angstrom": {"Nb": [[7.273, 9.341, 10.043], [0.904, 6.219, 6.853], [8.387, 8.897, 2.535], [4.347, 9.861, 2.302], [0.09, 0.538, 10.433], [5.206, 2.227, 3.807], [0.066, 10.45, 7.868], [8.925, 4.665, 9.069], [2.764, 1.839, 0.284], [4.031, 4.257, 1.728], [10.595, 6.526, 2.451], [5.178, 6.227, 3.995], [9.287, 3.489, 2.169], [2.239, 8.898, 6.151], [7.296, 4.147, 6.076], [4.466, 9.801, 8.077], [4.611, 5.804, 9.88], [1.616, 10.388, 3.462], [6.505, 1.566, 10.303], [2.8, 8.425, 10.511], [2.768, 3.78, 4.371], [8.597, 1.055, 6.427], [10.802, 2.465, 4.337], [7.393, 7.436, 6.04]], "Ni": [[3.475, 7.354, 7.851], [6.032, 5.73, 1.461], [2.347, 10.692, 9.354], [6.162, 8.612, 3.989], [10.505, 8.91, 3.788], [7.71, 6.526, 3.125], [0.374, 2.93, 10.688], [5.945, 7.845, 8.199], [0.389, 1.669, 6.622], [10.328, 8.332, 6.547], [9.776, 9.161, 9.802], [9.188, 5.938, 6.841], [7.51, 1.634, 2.093], [8.703, 2.618, 10.657], [6.397, 7.998, 1.602], [8.771, 0.115, 0.788], [2.885, 1.679, 2.794], [4.517, 10.638, 10.563], [1.32, 8.476, 8.469], [1.817, 8.21, 2.167], [6.949, 5.632, 8.096], [7.702, 2.616, 8.178], [4.938, 1.595, 1.435], [4.581, 3.254, 10.225], [2.564, 6.007, 3.23], [10.41, 6.812, 8.897], [6.538, 0.341, 8.182], [8.7, 0.513, 9.184], [8.417, 9.581, 7.588], [8.933, 7.48, 0.554], [8.045, 2.447, 4.354], [8.987, 4.731, 4.354], [3.701, 2.38, 6.516], [6.656, 4.302, 3.473], [4.753, 8.191, 5.97], [2.26, 6.124, 0.894], [6.727, 4.229, 9.992], [0.482, 5.067, 4.501], [8.602, 9.493, 5.119], [1.921, 6.304, 9.321], [5.474, 3.631, 7.919], [4.864, 4.154, 5.52], [10.674, 9.587, 1.494], [3.45, 8.229, 3.981], [6.441, 9.86, 6.223], [0.016, 10.571, 5.386], [4.114, 7.224, 1.756], [5.217, 6.026, 6.729], [5.108, 8.259, 10.516], [0.498, 1.402, 1.88], [2.154, 1.336, 5.058], [9.514, 7.022, 4.681], [0.545, 4.417, 8.575], [0.513, 7.763, 0.101], [8.327, 7.482, 8.55], [3.112, 6.202, 5.635], [8.333, 5.175, 0.786], [10.104, 2.316, 8.578], [6.441, 3.461, 1.269], [4.262, 1.449, 8.642], [2.376, 4.214, 10.27], [6.456, 10.454, 1.365], [1.447, 3.717, 6.375], [6.128, 1.77, 6.221], [1.185, 7.398, 4.595], [2.164, 10.419, 1.033], [2.573, 0.323, 7.063], [9.777, 3.633, 6.505], [6.95, 6.722, 10.286]], "W": [[1.255, 3.921, 2.058], [3.257, 4.616, 7.796], [6.827, 0.204, 4.06], [9.435, 0.442, 3.268], [0.055, 5.343, 0.121], [4.307, 10.592, 5.002], [1.863, 2.306, 8.536]]}}, "run_times": ["tight r²SCAN relaxation in our DFT code, 6 runs (100 atoms): 27 to 52 s each on 16 vCPUs (AMD EPYC).", "r²SCAN relaxations in our DFT code at a strain of each sign, 28 runs (100 atoms): 53 to 244 s each on 16 vCPUs (AMD EPYC)."]}